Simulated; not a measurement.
{"formula": "BaLaBiO4", "space_group": "Imma", "property": "band gap", "method": {"name": "HSE06, without phonons or spin–orbit coupling, but for the values that name the coupling", "program": "dft", "known_error": "In our tests on 56 compounds of Tl, Pb or Bi, HSE06 without spin–orbit coupling missed the measured gap by 0.5 eV on average, and was usually too wide."}, "notes": ["The change that spin–orbit coupling makes to the gap is from HSE06 made self-consistent with it.", "In our tests on 16 gaps under 4 eV, HSE06 with the coupling was 0.2 eV narrower than measured on average, and it can be 1 eV narrower in an ionic crystal.", "Coordinates of k are in the reciprocal axes of the conventional cell."], "values": {"band_gap_eV": 3.0, "gap_type": "indirect", "valence_top_at": "zone-boundary point k = (0.5, 0, 0.5)", "conduction_bottom_at": "zone-boundary point k = (0, 0.5, 0.5)", "least_direct_gap_eV": 3.35, "least_direct_gap_at": "zone-boundary point k = (0, 0.5, 0.5)", "band_gap_with_spin_orbit_eV": 2.67, "least_direct_gap_with_spin_orbit_eV": 2.96}, "structure": {"cell": {"a": 7.265, "b": 7.474, "c": 10.318}, "sites": [["Ba", "4e", 0, 0.25, 0.6239], ["La", "4a", 0, 0, 0], ["Bi", "4c", 0.25, 0.25, 0.25], ["O", "8h", 0, 0.035, 0.2354], ["O", "8i", 0.2142, 0.25, 0.018]], "relaxed_in": "r²SCAN", "starting_structure": "a calculated one from the Alexandria database"}, "ground_state": {"method": "r²SCAN", "program": "dft", "energy_above_hull_meV_per_atom": 111, "band_gap_eV": 2.41, "band_gap_with_spin_orbit_eV": 2.09, "magnetic_order": "none"}, "run_times": {"this_property": ["HSE06 single point with band energies, 2 runs (14 atoms): 19 s (16 k-points, bands at 2 k-points) and 46 s (45 k-points, bands at 6 k-points) on 16 vCPUs (AMD EPYC).", "HSE06+SOC single point with band energies (14 atoms, 16 k-points, bands at 2 k-points): 1.7 min on 16 vCPUs (AMD EPYC).", "Together these used 45 vCPU-minutes."]}}